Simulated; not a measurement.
{"formula": "K2ThS3", "space_group": "C2/m", "property": "orbital make-up of the electronic states", "method": {"name": "r²SCAN+rVV10, with Löwdin's projections of the states", "program": "our DFT code", "known_error": "In our tests on 61 crystals, our DFT code and VASP agreed within 0.05 eV on a centre and 1 point on a share nine times in ten, but another choice of orbitals often changes a share by 10 to 60% of itself, and typically moves a centre by 0.1 eV, or by 0.3 for an early metal's d and 0.7 for a metal's p."}, "notes": ["Our DFT code projects the states on free atoms' orbitals, made orthogonal by Löwdin's method, and our own script averages over energy, so counts and shares are approximate.", "A shell's centre is the mean energy of the middle 80% of its filled states, over all its element's atoms, and its marks are the means around their 10% and 90% points. Its count includes its share of the bonds, so a formally empty shell has one too.", "Energies are from the valence-band top, and states are counted down to −12 eV, or −17 for K 3p, Th 6d and S 3p. A shell may have gaps between its marks, so its centre is a mean and needn't be a level. Weight in a distant band can pull a mark far out, and the centre too.", "The shares of the highest filled and the lowest empty state are means over any states that are degenerate with them. Those within 0.3 eV can differ, since a flatter band nearby can outweigh that state.", "In reality the 5f states of Th are much changed by spin–orbit coupling and by correlation, which are left out, so their figures are only a rough guide.", "The rest of the states lies in shells that aren't named, such as most elements' outer s, or in no orbital, as between the atoms. Most metals' empty p shells aren't projected on, so their neighbours' counts and shares take in part of that weight.", "The d shell of Th is wide enough to take in part of the neighbours' states, so its weight in the filled states can be too high.", "The f shell of Th is empty in the free atom, so its count is mixed in from other states, and its weight in the filled states depends much on the projection.", "r²SCAN puts the empty f levels of Th too low, so their share of the lowest empty states can be too high.", "These states are calculated without spin–orbit coupling, which would split Th 5f and Th 6d.", "The remaining notes are on the crystal's structure and ground state.", "The gap in r²SCAN+rVV10 is typically 20 to 30% too narrow, by our tests."], "values": {"filled_shells": {"K 3p": {"electrons_per_atom": 6.0, "centre_eV": -12.25, "lower_mark_eV": -12.5, "upper_mark_eV": -11.8}, "Th 6d": {"electrons_per_atom": 2.2, "centre_eV": null, "lower_mark_eV": null, "upper_mark_eV": -0.8}, "Th 5f": {"electrons_per_atom": 0.6, "centre_eV": -0.49, "lower_mark_eV": -3.7, "upper_mark_eV": -0.1}, "S 3p": {"electrons_per_atom": 4.9, "centre_eV": -0.89, "lower_mark_eV": -2.0, "upper_mark_eV": -0.1}}, "shares_within_0.3_eV_of_the_valence_band_top_percent": {"S 3p": 89, "Th 5f": 7, "Th 6d": 1, "the rest": 3}, "shares_within_0.3_eV_of_the_conduction_band_bottom_percent": {"Th 6d": 55, "Th 5f": 20, "S 3p": 7, "the rest": 18}, "shares_of_the_highest_filled_state_percent": {"S 3p": 92, "Th 5f": 5, "the rest": 3}, "shares_of_the_lowest_empty_state_percent": {"Th 6d": 59, "Th 5f": 10, "S 3p": 6, "the rest": 24}}, "structure": {"cell": {"a": 7.395, "b": 12.785, "c": 7.67, "beta": 108.87}, "sites": [["K", "2a", 0, 0, 0], ["K", "2d", 0, 0.5, 0.5], ["K", "4g", 0, 0.3446, 0], ["Th", "4h", 0, 0.1678, 0.5], ["S", "4i", 0.2036, 0, 0.711], ["S", "8j", 0.2431, 0.1845, 0.2858]], "relaxed_in": "r²SCAN+rVV10", "starting_structure": "a calculated one from the Alexandria database"}, "ground_state": {"method": "r²SCAN+rVV10", "program": "our DFT code", "energy_above_hull_meV_per_atom": 0, "magnetic_order": "none"}, "notes_on_the_results": {"notes": ["Part of Th 6d lies far down, among the s bands, which pull its lower mark down to −10.6 eV, and can pull its centre too, which comes out at −2.70 eV, so neither is given as a value.", "The highest energy at which K 3p holds most of the states is −11.89 eV, and the next band begins 0.70 eV above that."]}, "run_times": {"this_property": ["Our DFT code, r²SCAN+rVV10 single point with density of states (12 atoms, 4×4×4 k-mesh, 648-point k-mesh for the density of states): 23 s on 16 vCPUs (AMD EPYC)."]}}